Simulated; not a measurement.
{"formula": "Y3CBr5", "space_group": "P-1", "property": "spin–orbit splittings at the band edges", "method": {"name": "r²SCAN with spin–orbit coupling", "program": "dft", "known_error": "In our tests on 11 semiconductors with no atom heavier than tellurium, r²SCAN's split-off energies were typically 5% under the measured ones (in Carrier and Wei, arXiv:cond-mat/0403409), while its gaps are usually too narrow, and its spin splittings have had only one test against measurement (Sakano et al., arXiv:1205.3005)."}, "notes": ["The bands, and so the gap, were made self-consistent with spin–orbit coupling, with no atom moved.", "The crystal has an inversion, which with time reversal keeps every level twofold, so no band's spins are split.", "Coordinates of k are in the reciprocal axes of the conventional cell."], "caution": "The crystal's structure or ground state is in some doubt; see the notes after the results.", "values": {"r²SCAN_gap_without_the_coupling_eV": 0.56, "r²SCAN_gap_with_the_coupling_eV": 0.56, "valence_top_at": "zone-boundary point k = (0.5, −0.5, 0)", "conduction_bottom_at": "zone-boundary point k = (0.5, 0, −0.5)", "valence_spin_splitting_meV": 0, "valence_spin_splitting_coefficient_α_eV_Å": 0, "conduction_spin_splitting_meV": 0, "conduction_spin_splitting_coefficient_α_eV_Å": 0}, "structure": {"cell": {"a": 7.234, "b": 8.683, "c": 8.786, "alpha": 107.65, "beta": 96.97, "gamma": 105.23}, "sites": [["Y", "2i", 0.025, 0.2201, 0.4177], ["Y", "2i", 0.1094, 0.5414, 0.2678], ["Y", "2i", 0.3948, 0.6505, 0.6974], ["C", "2i", 0.0978, 0.5337, 0.5463], ["Br", "2i", 0.0926, 0.8736, 0.319], ["Br", "2i", 0.1805, 0.2262, 0.137], ["Br", "2i", 0.2594, 0.5864, 0.9688], ["Br", "2i", 0.3553, 0.9722, 0.7818], ["Br", "2i", 0.4551, 0.3116, 0.5909]], "relaxed_in": "r²SCAN+rVV10", "starting_structure": "a guess, made by putting other elements into another crystal's structure, and relaxing or resizing it with learned potentials"}, "ground_state": {"method": "r²SCAN+rVV10", "program": "dft", "energy_above_hull_meV_per_atom": 0, "magnetic_order": "none"}, "notes_on_the_results": {"notes": ["Without the coupling, neither edge is a threefold level that lies clear of the other bands, so no split-off energy is given.", "The remaining notes are on the crystal's structure and ground state.", "At its size, the gap in r²SCAN+rVV10 is typically 20 to 40% too narrow, by our tests, and can be under half the real one."]}, "run_times": {"this_property": ["r²SCAN single point, 2 runs (18 atoms): 4 s (36 k-points) and 23 s (96 k-points) on 16 vCPUs.", "r²SCAN single point with band energies, 2 runs (18 atoms, 60 k-points): 12 s (bands at 155 k-points) and 19 s (bands at 23 k-points) on 16 vCPUs.", "r²SCAN+SOC single point with band energies (18 atoms, 36 k-points, with a search for the band edges over many further k-points): 27 s on 16 vCPUs (Intel Xeon).", "Together these used 23 vCPU-minutes."]}}